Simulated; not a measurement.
{"formula": "YRhO3", "space_group": "Pnma", "property": "phonon spectrum", "method": {"name": "harmonic phonons by finite displacements in r²SCAN", "program": "The DFT code for the forces and phonopy 4.13 for the interpolation, with our own scripts for the force constants and sums", "known_error": "In our tests of r²SCAN on insulators without moments, the highest optical frequency at Γ, without any longitudinal shift, was typically 1.3% from the measured one (91 crystals) and the entropy at 298 K 1.2% (62), with nine in ten within about 6 and 4%, but one soft polar mode was 30% too low."}, "notes": ["The force constants are from frozen waves at 8 distinct wavevectors, on a superlattice that is at least 10 Å across.", "The LO–TO splitting is from Born charges and ε∞ found by perturbation theory with r²SCAN.", "The optical frequencies at Γ are without the shift of the longitudinal modes.", "The sums over the modes are given whether or not the crystal survives to each temperature, and leave out anharmonicity and thermal expansion.", "An instability between the calculated wavevectors could be missed, as could a weak one to a uniform strain.", "The Debye temperature is that of a Debye spectrum with the same mean frequency, and can lie far from the usual one, which rests on the sound waves.", "The dispersion's lines are in the reciprocal axes of the conventional cell, and run from Γ up to the wave that doubles the primitive cell. A point with * is interpolated, which is least sure for the lowest branches, and can make a real mode imaginary. At ζ = 0 the longitudinal modes have their shift for that direction.", "Wavevectors q are in the reciprocal axes of the conventional cell.", "The remaining notes are on the crystal's structure and ground state.", "In our tests on compounds of Rh, Ir, Pd, Pt or Au with oxygen or a halogen, the gap in r²SCAN was typically 30 to 50% narrower than HSE06's, which may itself be too wide."], "values": {"has_imaginary_modes": false, "highest_frequency_cm-1": 655, "optical_frequencies_at_gamma_cm-1": [72, 128, 128, 138, 139, 146, 147, 154, 159, 168, 177, 178, 185, 200, 221, 228, 232, 239, 256, 258, 261, 269, 274, 274, 275, 275, 303, 310, 321, 355, 398, 428, 440, 456, 463, 476, 489, 494, 498, 510, 514, 530, 534, 535, 548, 550, 554, 570, 576, 581, 584, 586, 591, 596, 597, 610, 618], "highest_longitudinal_frequency_at_gamma_cm-1": 655, "frequencies_at_zone_boundary_cm-1": {"q = (0, 1/2, 0)": [58, 58, 77, 77, 116, 116, 138, 138, 146, 146, 162, 162, 189, 189, 190, 190, 214, 214, 216, 216, 229, 229, 266, 266, 269, 269, 287, 287, 293, 293, 315, 315, 394, 394, 425, 425, 446, 446, 486, 486, 506, 506, 517, 517, 519, 519, 533, 533, 561, 561, 575, 575, 588, 588, 590, 590, 604, 604, 629, 629], "q = (0, 0, 1/2)": [68, 68, 113, 113, 118, 118, 128, 128, 161, 161, 168, 168, 188, 188, 199, 199, 201, 201, 209, 209, 236, 236, 243, 243, 257, 257, 271, 271, 284, 284, 332, 332, 380, 380, 444, 444, 459, 459, 472, 472, 489, 489, 512, 512, 538, 538, 558, 558, 561, 561, 571, 571, 586, 586, 588, 588, 610, 610, 615, 615], "q = (1/2, 0, 0)": [83, 83, 104, 104, 122, 122, 140, 140, 149, 149, 164, 164, 185, 185, 202, 202, 204, 204, 218, 218, 225, 225, 230, 230, 251, 251, 272, 272, 296, 296, 333, 333, 375, 375, 447, 447, 455, 455, 495, 495, 495, 495, 517, 517, 522, 522, 556, 556, 558, 558, 568, 568, 576, 576, 586, 586, 613, 613, 626, 626], "q = (1/2, 1/2, 0)": [92, 92, 92, 92, 127, 127, 127, 127, 174, 174, 174, 174, 200, 200, 200, 200, 218, 218, 218, 218, 225, 225, 225, 225, 238, 238, 238, 238, 321, 321, 321, 321, 403, 403, 403, 403, 476, 476, 476, 476, 504, 504, 504, 504, 536, 536, 536, 536, 564, 564, 564, 564, 589, 589, 589, 589, 620, 620, 620, 620], "q = (0, 1/2, 1/2)": [100, 100, 116, 116, 133, 133, 140, 140, 146, 146, 147, 147, 203, 203, 204, 204, 211, 211, 216, 216, 218, 218, 230, 230, 242, 242, 261, 261, 303, 303, 326, 326, 395, 395, 422, 422, 461, 461, 477, 477, 495, 495, 503, 503, 541, 541, 547, 547, 563, 563, 582, 582, 586, 586, 587, 587, 613, 613, 613, 613], "q = (1/2, 0, 1/2)": [102, 102, 107, 107, 108, 108, 122, 122, 147, 147, 158, 158, 168, 168, 175, 175, 178, 178, 219, 219, 229, 229, 231, 231, 253, 253, 280, 280, 308, 308, 353, 353, 385, 385, 441, 441, 450, 450, 472, 472, 510, 510, 513, 513, 526, 526, 551, 551, 561, 561, 573, 573, 586, 586, 589, 589, 609, 609, 612, 612], "q = (1/2, 1/2, 1/2)": [103, 103, 103, 103, 120, 120, 120, 120, 162, 162, 162, 162, 175, 175, 175, 175, 188, 188, 188, 188, 235, 235, 235, 235, 258, 258, 258, 258, 334, 334, 334, 334, 402, 402, 402, 402, 463, 463, 463, 463, 505, 505, 505, 505, 542, 542, 542, 542, 568, 568, 568, 568, 591, 591, 591, 591, 613, 613, 613, 613]}, "dispersion_cm-1": {"(ζ, 0, 0)": {"ζ = 0": [0, 0, 0, 72, 128, 128, 138, 141, 145, 147, 154, 159, 168, 177, 178, 185, 217, 221, 228, 234, 239, 256, 258, 261, 269, 274, 275, 275, 275, 303, 318, 321, 355, 398, 436, 440, 456, 463, 476, 489, 494, 498, 510, 530, 534, 535, 538, 548, 552, 554, 570, 576, 581, 584, 586, 591, 596, 610, 618, 655], "ζ = 1/4*": [49, 59, 77, 103, 114, 129, 136, 141, 145, 160, 161, 165, 166, 177, 183, 187, 207, 208, 213, 228, 243, 246, 248, 251, 257, 263, 268, 287, 288, 289, 324, 329, 361, 391, 437, 437, 457, 478, 480, 493, 493, 498, 504, 527, 532, 537, 542, 545, 554, 556, 569, 573, 574, 583, 587, 588, 606, 611, 616, 646], "ζ = 1/2": [83, 83, 104, 104, 122, 122, 140, 140, 149, 149, 164, 164, 185, 185, 202, 202, 204, 204, 218, 218, 225, 225, 230, 230, 251, 251, 272, 272, 296, 296, 333, 333, 375, 375, 447, 447, 455, 455, 495, 495, 495, 495, 517, 517, 522, 522, 556, 556, 558, 558, 568, 568, 576, 576, 586, 586, 613, 613, 626, 626]}, "(0, ζ, 0)": {"ζ = 0": [0, 0, 0, 72, 128, 128, 138, 139, 145, 151, 154, 159, 168, 178, 185, 200, 208, 221, 228, 232, 253, 256, 258, 269, 273, 274, 275, 275, 279, 303, 310, 321, 355, 398, 428, 440, 456, 463, 476, 489, 494, 499, 510, 514, 530, 534, 535, 548, 550, 557, 570, 581, 584, 586, 591, 596, 597, 610, 618, 644], "ζ = 1/4*": [27, 38, 71, 78, 114, 120, 120, 148, 151, 157, 160, 163, 175, 178, 184, 200, 215, 216, 220, 224, 232, 250, 255, 270, 272, 273, 281, 282, 294, 297, 306, 322, 368, 403, 417, 443, 451, 452, 480, 492, 495, 505, 511, 512, 526, 530, 540, 542, 546, 562, 574, 579, 583, 588, 590, 594, 596, 610, 621, 639], "ζ = 1/2": [58, 58, 77, 77, 116, 116, 138, 138, 146, 146, 162, 162, 189, 189, 190, 190, 214, 214, 216, 216, 229, 229, 266, 266, 269, 269, 287, 287, 293, 293, 315, 315, 394, 394, 425, 425, 446, 446, 486, 486, 506, 506, 517, 517, 519, 519, 533, 533, 561, 561, 575, 575, 588, 588, 590, 590, 604, 604, 629, 629]}, "(0, 0, ζ)": {"ζ = 0": [0, 0, 0, 72, 128, 128, 138, 139, 145, 147, 154, 161, 168, 177, 185, 200, 211, 221, 228, 232, 239, 258, 261, 261, 273, 274, 275, 275, 280, 306, 310, 321, 355, 398, 428, 440, 456, 465, 476, 489, 494, 498, 510, 514, 532, 534, 535, 550, 554, 561, 570, 576, 584, 586, 591, 596, 597, 610, 618, 638], "ζ = 1/4*": [36, 65, 85, 98, 105, 119, 143, 143, 148, 149, 159, 164, 172, 180, 181, 204, 209, 211, 220, 227, 241, 244, 249, 258, 259, 266, 274, 285, 285, 286, 319, 330, 363, 394, 433, 439, 453, 462, 479, 490, 492, 498, 503, 512, 530, 540, 548, 552, 557, 563, 569, 573, 584, 589, 589, 589, 598, 613, 617, 630], "ζ = 1/2": [68, 68, 113, 113, 118, 118, 128, 128, 161, 161, 168, 168, 188, 188, 199, 199, 201, 201, 209, 209, 236, 236, 243, 243, 257, 257, 271, 271, 284, 284, 332, 332, 380, 380, 444, 444, 459, 459, 472, 472, 489, 489, 512, 512, 538, 538, 558, 558, 561, 561, 571, 571, 586, 586, 588, 588, 610, 610, 615, 615]}}, "density_of_states": {"bin_width_cm-1": 40, "percent_of_modes": [0, 2, 6, 9, 10, 10, 8, 4, 3, 3, 3, 6, 8, 8, 12, 6, 0]}, "mean_frequency_cm-1": 352, "mean_frequency_by_element_cm-1": {"Y": 180, "Rh": 244, "O": 445}, "debye_temperature_of_the_mean_frequency_K": 674, "widest_gap_cm-1": 0, "zero_point_energy_meV_per_atom": 65.4, "vibrational_free_energy_meV_per_atom": {"50 K": 65, "100 K": 64, "200 K": 55, "298 K": 39, "600 K": -46, "1000 K": -215}, "vibrational_entropy_J_per_K_mol_atoms": {"50 K": 1.0, "100 K": 4.3, "200 K": 12.2, "298 K": 19.1, "600 K": 34.1, "1000 K": 46.3}, "isochoric_heat_capacity_J_per_K_mol_atoms": {"50 K": 2.5, "100 K": 7.7, "200 K": 15.2, "298 K": 19.2, "600 K": 23.2, "1000 K": 24.3}, "isochoric_specific_heat_at_298_K_J_per_g_K": 0.401, "mean_on_site_force_constant_N_per_m": {"Y": 210, "Rh": 462, "O": 208}, "rms_displacement_along_one_axis_at_298_K_Å": {"Y": 0.068, "Rh": 0.054, "O": 0.079}, "rms_displacement_along_one_axis_at_0_K_Å": {"Y": 0.036, "Rh": 0.029, "O": 0.054}, "rms_displacement_by_axis_at_298_K_Å": {"Y": {"a": 0.06, "b": 0.076, "c": 0.068}, "Rh": {"a": 0.051, "b": 0.055, "c": 0.056}, "O": {"a": 0.074, "b": 0.085, "c": 0.077}}}, "structure": {"cell": {"a": 5.751, "b": 7.586, "c": 5.227}, "sites": [["Y", "4c", 0.0836, 0.25, 0.4705], ["Rh", "4a", 0, 0, 0], ["O", "4c", 0.4489, 0.25, 0.6317], ["O", "8d", 0.1907, 0.5615, 0.6775]], "relaxed_in": "r²SCAN", "starting_structure": "a calculated one from the Materials Project"}, "ground_state": {"method": "r²SCAN", "program": "dft", "energy_above_hull_meV_per_atom": 0, "magnetic_order": "none"}, "notes_on_the_results": {"notes": ["The zone's boundary is listed only where a wave doubles the cell. The softest mode there has 40% of its kinetic energy on Rh, 39% on Y and 21% on O, and moves the atoms mostly along c.", "The spectrum has no gap wider than 6 cm⁻¹."]}, "run_times": {"this_property": ["r²SCAN single point (20 atoms, 128 k-points): 22 s on 4 vCPUs (AMD EPYC).", "r²SCAN single point, 80 runs: from 14 s (20 atoms, 128 k-points) to 42 s (40 atoms, 64 k-points) on 16 vCPUs (AMD EPYC), summing to 39 min.", "r²SCAN DFPT permittivity and Born charges with their ground state (20 atoms, 96 k-points, further k-points of its own for the field's response): 32 s on 16 vCPUs (AMD EPYC).", "phonopy, phonon spectrum and thermal properties from given force constants (20 atoms): 5 s on 4 vCPUs (AMD EPYC).", "phonopy, phonon density of states from given force constants (20 atoms): 3 s on 4 vCPUs (AMD EPYC).", "phonopy, phonon dispersion from given force constants (20 atoms): 2 s on 4 vCPUs (AMD EPYC).", "Together these used 11 vCPU-hours."]}}